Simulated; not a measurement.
{"property": "adsorption energy", "adsorbate": "SiMe3(NEt2)", "adsorbate_name": "(diethylamino)trimethylsilane", "adsorbate_formula": "C7H19NSi", "surface": "bare TiN(100)", "series": ["Adsorption of trimethylsilyl compounds, Me3SiX, on bare TiN(100), changing the group X", "Adsorption of SiMe3(NEt2) on the metals, nitrides and oxides that meet in selective deposition, changing the surface"], "definition": "The energy of the slab with one adsorbate, less those of the relaxed clean slab and the free adsorbate, so that a negative one means binding. It has no zero-point, thermal or spin–orbit term.", "method": "Plane-wave PAW DFT, with a dipole correction and Gaussian smearing of 0.2 eV, extrapolated to none. r²SCAN+rVV10 relaxed the slabs at a cutoff of 570 eV with a shifted 2×2 mesh, and their energies are single points with a Γ-centred 3×3 mesh. rev-vdW-DF2 and vdW-DF2 each relaxed the lowest structure and its references again, with no search of its own (so a looser form may be lower in it) and with the slab scaled to its own lattice, at 510 eV (570 for vdW-DF2). The free adsorbate is in a box, at Γ with 0.01 eV of smearing, relaxed from a conformer that the learned potential OrbMol chose. The DFT code's cutoffs are the middle of a smooth edge, and its single points have its search for lower electronic states. The slab's runs have no spin.", "slab": "The slab was cut from the bulk crystal, with 4 atomic layers. The lowest 2 are held at the bulk's places. Its cell has 52 Ti and 52 N, and one adsorbate on one side, which is 0.86 per nm².", "search": "The learned potential PET-MAD with D3 and another learned potential proposed poses from 240 starts and 48 further moves. DFT took a few steps in 10 trials, and went on to relax 4. The search was for the whole molecule, and didn't look for its reactions, whose products may lie much lower. Starts were put in contact, so a barrier may lie between the gas and a structure here.", "known_errors": "Against 5 measured energies of small molecules on RuO₂, IrO₂ and TiN, r²SCAN+rVV10 failed our check. It missed them by 0.47 eV on average (41% of their mean), mostly binding too strongly. The other methods' errors in the energies were 31% in rev-vdW-DF2, 17% in vdW-DF2 and 36% in RPBE. None of those adsorbates had Si. Against the RPA on its own structures, on Cu, Ru, Mo and TiN, r²SCAN+rVV10 bound molecules more strongly by 0.42 eV on average (44%, in 38 cases), and atoms and radicals by 0.45 eV (12%, in 17). rev-vdW-DF2 did so by 21% and 13%. In 70 random cases, two searches that were at least as thorough as this one differed by over 0.05 eV in five (by up to 1.2 eV, or about 50%), and in a sixth only one of them found a minimum with the molecule whole. So a lower structure is missed in a few per cent or more. In 25 cases, 1.3 to 2 times the area moved the energy by 0.02 eV on average (1%), and 0.19 at most. On ten metallic faces two more held layers moved CO's and O's energies by 0.06 eV on average (2%), and by 0.13 at most. ", "adsorption_energy_eV": {"r²SCAN+rVV10": -0.98, "rev-vdW-DF2": -0.76, "vdW-DF2": -0.65}, "agreement": "The 3 functionals agree on the sign. They span 0.33 eV, or 34% of r²SCAN+rVV10's value.", "log10_of_the_desorption_rate_per_s": {"about": "Only an estimate, which takes the binding energy for the barrier. Its prefactor of 1e16 per second is assumed, and could be off by two or three powers of ten. Each 0.1 eV of error in the energy is about another, and r²SCAN+rVV10 mostly binds too strongly, so the true rate is probably higher, and may lie outside the range. A reaction may come first.", "150 °C": {"r²SCAN+rVV10": 4, "range_over_the_functionals": [4, 8]}, "300 °C": {"r²SCAN+rVV10": 7, "range_over_the_functionals": [7, 10]}}, "in_r²SCAN+rVV10": {"geometry": {"about": "A bond here is a distance within 0.4 Å of the sum of two covalent radii, or 0.3 Å with H, and a partial one within about 0.7 Å.", "binding": "Its H is near enough to the surface's Ti for a long or partial bond.", "bonds_to_the_surface": {"adsorbate H (which had bonds to 1 C) to surface Ti (which had 5 N among its neighbours)": {"ang": [2.37], "bond_index_ICOBI": [0.03]}}, "height_of_its_lowest_C_over_the_outermost_N_and_Ti_ang": 2.94, "its_most_changed_bonds_free_and_adsorbed_ang": {"Si–N": [[1.728, 1.755]], "C–N": [[1.457, 1.472], [1.454, 1.467]]}, "largest_move_in_the_slab_but_for_H_ang": {"Ti": 0.03}, "shortest_distance_to_its_periodic_images_ang": 5.19}, "parts_of_the_energy_eV": {"straining_the_slab": 0.02, "straining_the_adsorbate": 0.2, "between_its_periodic_images_without_the_slab": -0.01, "joining_the_two_in_those_shapes": -1.19}, "rVV10's_term_within_the_whole_eV": -0.71, "bader_charges_e": {"net_on_the_adsorbate's_atoms": -0.09, "at_its_closest_bonds_before_and_after": {"adsorbate H (which had bonds to 1 C)": [-0.01, -0.03], "surface Ti (which had 5 N among its neighbours)": [1.84, 1.84]}}, "dipole_of_the_free_adsorbate_debye": 0.35, "work_function_clean_and_covered_eV": [2.78, 2.25], "d_band_centre_of_the_clean_site_from_the_fermi_level_eV": {"Ti": 0.83}, "structure": {"about": "In Å, from the slab's nearest atom, with z along the outward normal.", "cell_ang": [[10.77, 0.0, 0.0], [0.0, 10.77, 0.0], [0.0, 0.0, 27.0]], "adsorbate": ["Si -2.88 -2.88 3.73", "C -3.13 -2.99 5.59", "H -2.85 -2.06 6.09", "H -2.56 -3.80 6.04", "H -4.19 -3.17 5.80", "C -3.98 -1.48 3.13", "H -3.42 -0.86 2.42", "H -4.88 -1.85 2.63", "H -4.30 -0.83 3.94", "C -3.25 -4.57 3.00", "H -4.24 -4.60 2.53", "H -3.23 -5.35 3.76", "H -2.49 -4.83 2.26", "C -0.03 -0.24 3.02", "C -0.80 -1.19 3.93", "N -1.24 -2.44 3.29", "C -0.17 -3.44 3.23", "C 0.14 -4.17 4.53", "H 0.36 0.61 3.58", "H 0.81 -0.74 2.54", "H -0.72 0.15 2.25", "H -0.20 -1.41 4.82", "H -1.69 -0.65 4.30", "H -0.43 -4.18 2.46", "H 0.74 -2.94 2.86", "H 0.36 -3.47 5.35", "H -0.70 -4.79 4.84", "H 1.01 -4.81 4.40"], "nearest_atoms_of_the_slab": ["Ti 0.00 0.00 0.00", "Ti -3.32 -4.97 0.00", "N -1.24 -4.56 0.13", "Ti -4.15 -0.83 0.00", "N -2.08 -0.41 0.13", "N -5.39 -5.38 0.14", "Ti 0.83 -4.14 -0.01", "N 0.42 -2.07 0.12", "N -0.42 2.07 0.14", "N -6.22 -1.24 0.14", "N 2.07 0.41 0.14", "N -3.73 -2.90 0.13", "N -2.90 -7.04 0.14", "Ti -5.81 -3.31 -0.02", "Ti 2.49 -1.66 -0.02", "Ti -1.65 -2.47 0.02", "Ti -2.49 1.66 -0.02", "N -4.56 1.25 0.14", "Ti -0.83 -6.63 -0.02", "N 1.24 -6.21 0.14", "N 2.90 -3.73 0.14", "Ti -4.97 -7.46 -0.01"]}}, "as_the_other_functionals_relaxed_it": {"rev-vdW-DF2": {"lattice_longer_by_percent": 0.1, "distance_from_its_H_to_Ti_ang": 2.41}, "vdW-DF2": {"lattice_longer_by_percent": 2.5, "binding": "No atom of it is within bonding distance of the surface, and it has no ordinary hydrogen bond.", "distance_from_its_H_to_Ti_ang": 2.66}}, "orbital_levels_from_the_vacuum_eV": {"about": "An empty level within 1.2 eV of the vacuum is left out.", "r²SCAN+rVV10": {"free_adsorbate": {"highest_filled": -4.85}}}, "runs_below": "They are those on the slab with its adsorbate, and any that ran out of memory. The references' had like inputs, and are left out with their warnings. The first steps were stopped after six on purpose, which the DFT code can call a failure.", "run_times": ["relaxations with a learned potential, and not DFT (132 atoms): 69 s on one shared H100.", "search for poses with the learned potential PET-MAD-S 1.6.0 and D3 (132 atoms): 1,236 s on 16 vCPUs (Intel Xeon).", "r²SCAN+rVV10 first steps from several poses in the DFT code, 3 runs (132 atoms): 418 to 841 s each on 8 vCPUs (AMD EPYC).", "r²SCAN+rVV10 relaxation, 4 runs (132 atoms): 77 to 519 s each on 8 vCPUs (AMD EPYC).", "r²SCAN+rVV10 single point, 4 runs (132 atoms): 260 to 375 s each on 16 vCPUs (AMD EPYC, Intel Xeon).", "run in the DFT code that needed more memory: 362 s on 8 vCPUs (AMD EPYC).", "rev-vdW-DF2 relaxation (132 atoms): 490 s on 8 vCPUs (AMD EPYC).", "rev-vdW-DF2 single point (132 atoms): 81 s on 16 vCPUs (AMD EPYC).", "vdW-DF2 relaxation (132 atoms): 518 s on 8 vCPUs (AMD EPYC).", "vdW-DF2 single point (132 atoms): 111 s on 16 vCPUs (AMD EPYC)."]}